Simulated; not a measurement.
{"case": "Se in place of Si at the interface of GaP on Si(001)", "method": "The results below are calculated by density functional theory, and not measured. Each follows the name of its functional. The learned potential PET-MAD relaxed 135 starting structures. From its lowest, undistorted sites and displacements of the best, r²SCAN in our DFT code (PAW, 500 eV, Gaussian smearing of 0.1 eV) relaxed 14 to 0.02 eV/Å on a shifted 3×3 k-mesh, and gave the listed sites' values on 7×7. The cell keeps the clean superlattice's size. HSE06, also in our DFT code, ran on the whole cell at r²SCAN's structures. Its value is its difference from r²SCAN on 3×3, added to r²SCAN's. Taking that on 2×2 instead moves the energies and shifts that are given by up to 0.02 eV. Band edges are the bulk crystal's in the same functional, placed in the cell by the potential at its atoms. For the lower density, only each region's lowest site, and any undistorted rival of a distorted one, were relaxed again by r²SCAN in a wider cell, with spin where they had it and values on 4×4. The meshes leave a change of under about 0.03 eV between the densities unresolved. A site has spin only where a moment is given. Nothing has spin–orbit coupling.", "check_against_measurements": "Eight partition energies, of B, P and As between Si or Ge and SiGe and of Be and Zn at junctions on GaAs and InP, were compared with values worked out from measured concentrations, after scaling to the measured alloy where that differed. r²SCAN had the preferred side right in all eight and missed them by 0.05 eV (root mean square), and HSE06 by 0.07 eV, against 0.12 eV for guessing no preference. Arsenic was tested only against Ge, and the values on Si are means over two ordered alloys, of which that with 25% Ge gave P no preference. No measurement tested the segregation energies to the interface itself, the shifts, the offsets, any interstitial, any other dopant or host, or any other sort of junction.", "numerical_checks": "In 13 cases at such junctions, r²SCAN single points in VASP came within 0.02 eV of our DFT code's for one segregation energy each and any shift, and a finer k-mesh moved those by up to 0.02 eV. A longer search found no lower site for that energy. In eight more, with Li, Na, Cu, Br, Tl, Pb, Sc and Cd, r²SCAN in VASP came within 0.03 eV.", "limits": "This is one ordered interface at 0 K, with one dopant atom in each cell. It has no steps, dislocations, vacancies, clusters or second phases, which can dominate a real sample, and nothing tests whether so much of the dopant would dissolve.", "interface": "Calculated figures here are r²SCAN's, unless another method is named. The cell is a coherent (001) superlattice of 27 Å of Si and 27 Å of GaP, in the diamond and zinc-blende structures, at r²SCAN's lattice constant of Si (a = 5.444 Å). The GaP is compressed by 0.1% in the plane. Each interface has one plane of Si and Ga in a chequered pattern, between a plane of Si and one of P, which keeps it neutral. The atoms and the period were relaxed in r²SCAN from the ideal lattice's sites. No other arrangement was tried, and there are no dislocations.", "definitions": "The segregation energy is that of the cell with Se on the lowest site found at the interface, less that with it on the lowest found in one side's interior, both in place of Si. It is negative where the dopant prefers the interface, which reaches from about 3.4 Å under the boundary to 3.4 Å over it. The boundary is the height at which Si, below, meets GaP. The energies in sites count from that lowest site at the interface. Every cell is neutral and has one dopant, so in an interior too the dopants form a sheet. Its carriers can pass to the other side, 1 to 2 nm away, so that reference isn't a bulk crystal's at a set Fermi level. The shift is the rise that the dopant gives to the bands of GaP against those of Si, from the electrostatic potential at each side's deep atoms, followed along its slope to the boundary. Only one of the cell's two interfaces is doped. An offset is the edge of GaP less that of Si. Se was also tried as an interstitial, with DFT only where the potential put that near the lowest. Sites that replace different atoms are compared at the chemical potentials that the crystals Si and GaP set. It wasn't tried in place of Ga or P, where it may lie lower.", "warnings": ["Some of these results are doubtful; see the notes after them."], "dopant_density_in_1e14_per_cm2": 1.69, "segregation_energy_eV": {"from the interior of Si": {"r2SCAN": -0.16, "HSE06": -0.17}}, "band_offset_shift_eV": {"r2SCAN": null, "HSE06": null}, "lowest_site_at_the_interface": {"relaxed_in": "r2SCAN", "place": "the second atomic layer of Si", "sort": "in place of Si", "height_over_the_boundary_A": -1.4, "neighbours": "3 Si at 2.50 to 2.59 Å and 1 Ga at 2.53 Å", "replaces_atom": 73}, "band_offsets_eV": {"r2SCAN": {"clean": {"valence": -0.71, "conduction": 0.36}}, "HSE06": {"clean": {"valence": -0.76, "conduction": 0.32}}}, "at_a_lower_density_in_r2SCAN": {"dopant_density_in_1e14_per_cm2": 0.84, "segregation_energy_eV": {"from the interior of Si": -0.2}, "band_offset_shift_eV": null, "neighbours_at_the_interface": "1 Ga at 2.53 Å and 3 Si at 2.55 Å"}, "sites": [{"relaxed_in": "r2SCAN", "place": "the interior of Si", "sort": "in place of Si", "height_over_the_boundary_A": -15.0, "neighbours": "4 Si at 2.55 to 2.56 Å", "replaces_atom": 33, "counts_as_the_interface": false, "energy_eV": {"r2SCAN": 0.16, "HSE06": 0.17}}, {"relaxed_in": "r2SCAN", "place": "the seventh atomic layer of Si", "sort": "in place of Si", "height_over_the_boundary_A": -8.1, "neighbours": "4 Si at 2.56 Å", "replaces_atom": 53, "counts_as_the_interface": false, "energy_eV": {"r2SCAN": 0.16}}, {"relaxed_in": "r2SCAN", "place": "the third atomic layer of Si", "sort": "in place of Si", "height_over_the_boundary_A": -2.7, "neighbours": "4 Si at 2.54 to 2.57 Å", "replaces_atom": 69, "counts_as_the_interface": true, "energy_eV": {"r2SCAN": 0.29}, "band_offset_shift_eV": {"r2SCAN": null}}, {"relaxed_in": "r2SCAN", "place": "the second atomic layer of Si", "sort": "in place of Si", "height_over_the_boundary_A": -1.4, "neighbours": "3 Si at 2.50 to 2.59 Å and 1 Ga at 2.53 Å", "replaces_atom": 73, "counts_as_the_interface": true, "energy_eV": {"r2SCAN": 0.0, "HSE06": 0.0}, "band_offset_shift_eV": {"r2SCAN": null, "HSE06": null}}], "change_in_an_electrons_potential_energy": {"about": "In r²SCAN, with the dopant on that lowest site: the median over the other atoms in slices of 4 Å, against the deep atoms of Si.", "height_over_the_boundary_A": [-25, -22, -18, -14, -10, -5, -2, 2, 5, 10, 14, 18, 22, 26], "eV": [-0.03, -0.01, 0.01, 0.01, -0.03, -0.17, -0.35, -0.35, -0.25, -0.19, -0.15, -0.12, -0.09, -0.05]}, "why_null": ["For r²SCAN's shift, HSE06's shift, the lower density's shift and a shift in sites: the doped cell has a partly filled band or bent bands, so that the shift depends on where it's read."], "structures": {"about": "Cartesian positions in Å, both relaxed in r²SCAN. The doped one has the lowest site at the interface, and began from PET-MAD's relaxed structure. Atoms count from 1.", "cell": [[7.6995, 0.0, 0.0], [0.0, 7.6995, 0.0], [0.0, 0.0, 54.4692]], "boundary_z": 26.53, "clean": ["Si 1.954 0.000 0.697", "Si 5.804 3.850 0.697", "Si 5.744 0.000 0.697", "Si 1.895 3.850 0.697", "Si 1.924 1.925 2.053", "Si 5.774 5.775 2.053", "Si 1.924 5.775 2.053", "Si 5.774 1.925 2.053", "Si 3.849 1.946 3.414", "Si -0.001 5.796 3.414", "Si 3.849 5.754 3.414", "Si -0.001 1.904 3.415", "Si -0.001 0.000 4.793", "Si 3.849 3.850 4.792", "Si 3.849 0.000 4.757", "Si -0.001 3.850 4.757", "Si 1.932 0.000 6.136", "Si 5.782 3.850 6.136", "Si 5.766 0.000 6.136", "Si 1.917 3.850 6.136", "Si 1.924 1.925 7.497", "Si 5.774 5.775 7.497", "Si 1.924 5.775 7.497", "Si 5.774 1.925 7.497", "Si 3.849 1.928 8.858", "Si -0.001 5.778 8.858", "Si 3.849 5.772 8.858", "Si -0.001 1.922 8.857", "Si -0.001 0.000 10.221", "Si 3.849 3.850 10.221", "Si 3.849 0.000 10.216", "Si -0.001 3.850 10.216", "Si 1.925 0.000 11.580", "Si 5.775 3.850 11.580", "Si 5.773 0.000 11.580", "Si 1.923 3.850 11.580", "Si 1.924 1.925 12.941", "Si 5.774 5.775 12.941", "Si 1.924 5.775 12.941", "Si 5.774 1.925 12.941", "Si 3.849 1.924 14.302", "Si -0.001 5.774 14.302", "Si 3.849 5.775 14.302", "Si -0.001 1.926 14.302", "Si -0.001 0.000 15.661", "Si 3.849 3.850 15.661", "Si 3.848 0.000 15.665", "Si -0.001 3.850 15.665", "Si 1.921 0.000 17.024", "Si 5.771 3.850 17.024", "Si 5.776 0.000 17.024", "Si 1.927 3.850 17.024", "Si 1.924 1.925 18.385", "Si 5.774 5.775 18.385", "Si 1.924 5.775 18.385", "Si 5.773 1.925 18.385", "Si 3.849 1.917 19.746", "Si -0.001 5.767 19.746", "Si 3.849 5.783 19.746", "Si -0.001 1.933 19.746", "Si -0.001 0.000 21.089", "Si 3.849 3.850 21.089", "Si 3.849 0.000 21.125", "Si -0.001 3.850 21.125", "Si 1.903 0.000 22.467", "Si 5.753 3.850 22.467", "Si 5.795 0.000 22.467", "Si 1.945 3.850 22.467", "Si 1.924 1.925 23.829", "Si 5.774 5.774 23.829", "Si 1.924 5.775 23.829", "Si 5.774 1.925 23.829", "Si 3.849 1.894 25.184", "Si 0.000 5.745 25.184", "Si 3.849 5.803 25.184", "Si -0.001 1.954 25.185", "Ga -0.001 0.000 26.506", "Ga 3.849 3.849 26.506", "Si 3.849 -0.001 26.549", "Si 0.000 3.850 26.549", "P 1.971 0.000 27.891", "P 5.821 3.850 27.890", "P 5.727 0.000 27.891", "P 1.877 3.849 27.891", "Ga 1.924 1.924 29.258", "Ga 5.774 5.775 29.259", "Ga 1.925 5.774 29.259", "Ga 5.774 1.925 29.258", "P 3.849 1.945 30.623", "P 0.000 5.795 30.623", "P 3.850 5.754 30.623", "P -0.001 1.904 30.623", "Ga 0.000 0.000 32.006", "Ga 3.849 3.850 32.006", "Ga 3.849 0.000 31.971", "Ga 0.000 3.850 31.971", "P 1.932 0.000 33.353", "P 5.782 3.850 33.353", "P 5.767 0.000 33.353", "P 1.917 3.850 33.353", "Ga 1.925 1.925 34.718", "Ga 5.774 5.775 34.718", "Ga 1.925 5.775 34.718", "Ga 5.774 1.925 34.718", "P 3.850 1.927 36.082", "P 0.000 5.777 36.082", "P 3.849 5.773 36.082", "P 0.000 1.923 36.082", "Ga 0.000 0.000 37.448", "Ga 3.849 3.850 37.448", "Ga 3.850 0.000 37.445", "Ga 0.000 3.850 37.445", "P 1.925 0.000 38.811", "P 5.775 3.850 38.811", "P 5.774 0.000 38.811", "P 1.924 3.850 38.811", "Ga 1.924 1.925 40.176", "Ga 5.774 5.775 40.176", "Ga 1.924 5.775 40.176", "Ga 5.774 1.925 40.176", "P 3.849 1.925 41.540", "P 0.000 5.774 41.540", "P 3.849 5.775 41.540", "P 0.000 1.926 41.540", "Ga -0.001 0.000 42.903", "Ga 3.849 3.850 42.903", "Ga 3.849 0.000 42.906", "Ga 0.000 3.850 42.906", "P 1.922 0.000 44.269", "P 5.772 3.850 44.269", "P 5.776 0.000 44.269", "P 1.926 3.850 44.269", "Ga 1.924 1.925 45.634", "Ga 5.774 5.775 45.634", "Ga 1.924 5.775 45.634", "Ga 5.774 1.925 45.634", "P 3.849 1.918 46.998", "P -0.001 5.767 46.998", "P 3.849 5.783 46.998", "P -0.001 1.933 46.998", "Ga 0.000 0.000 48.345", "Ga 3.849 3.850 48.345", "Ga 3.849 0.000 48.380", "Ga -0.001 3.850 48.380", "P 1.904 0.000 49.728", "P 5.753 3.850 49.728", "P 5.794 0.000 49.728", "P 1.945 3.850 49.728", "Ga 1.924 1.925 51.093", "Ga 5.774 5.775 51.093", "Ga 1.924 5.775 51.093", "Ga 5.774 1.925 51.092", "P 3.849 1.878 52.460", "P -0.001 5.728 52.461", "P 3.849 5.822 52.461", "P -0.001 1.972 52.460", "Ga -0.001 0.001 53.845", "Ga 3.849 3.850 53.845", "Si 3.849 0.000 53.802", "Si -0.001 3.850 53.802"], "doped": ["Si 1.953 0.009 0.697", "Si 5.803 3.859 0.697", "Si 5.744 0.009 0.697", "Si 1.894 3.859 0.697", "Si 1.924 1.936 2.051", "Si 5.774 5.785 2.051", "Si 1.924 5.785 2.051", "Si 5.774 1.936 2.051", "Si 3.849 1.962 3.410", "Si -0.001 5.811 3.411", "Si 3.849 5.769 3.410", "Si -0.001 1.919 3.411", "Si -0.001 0.017 4.787", "Si 3.849 3.867 4.787", "Si 3.849 0.018 4.751", "Si -0.001 3.867 4.751", "Si 1.932 0.023 6.128", "Si 5.781 3.872 6.128", "Si 5.765 0.023 6.128", "Si 1.916 3.872 6.128", "Si 1.924 1.949 7.487", "Si 5.773 5.799 7.487", "Si 1.924 5.799 7.487", "Si 5.773 1.949 7.487", "Si 3.848 1.956 8.848", "Si -0.001 5.807 8.844", "Si 3.848 5.800 8.847", "Si -0.001 1.951 8.846", "Si -0.002 0.030 10.207", "Si 3.848 3.880 10.209", "Si 3.848 0.030 10.205", "Si -0.002 3.882 10.201", "Si 1.923 0.034 11.565", "Si 5.776 3.886 11.564", "Si 5.774 0.034 11.565", "Si 1.921 3.886 11.564", "Si 1.920 1.962 12.921", "Si 5.774 5.811 12.926", "Si 1.922 5.811 12.926", "Si 5.776 1.962 12.921", "Si 3.848 1.968 14.273", "Si -0.002 5.814 14.289", "Si 3.848 5.816 14.284", "Si -0.002 1.966 14.287", "Si -0.002 0.042 15.646", "Si 3.848 3.888 15.636", "Si 3.848 0.050 15.634", "Si -0.002 3.891 15.652", "Si 1.929 0.052 16.998", "Si 5.764 3.893 17.004", "Si 5.767 0.051 16.998", "Si 1.931 3.893 17.003", "Si 1.925 1.970 18.369", "Si 5.758 5.826 18.351", "Si 1.938 5.826 18.350", "Si 5.770 1.970 18.369", "Si 3.848 1.961 19.737", "Si -0.002 5.830 19.672", "Si 3.848 5.829 19.737", "Si -0.002 1.982 19.728", "Si -0.002 0.036 21.052", "Si 3.848 3.893 21.083", "Si 3.848 0.047 21.122", "Si -0.002 3.932 21.056", "Si 1.887 0.035 22.448", "Si 5.780 3.928 22.427", "Si 5.809 0.036 22.448", "Si 1.916 3.927 22.427", "Si 1.708 1.996 23.710", "Si 5.790 5.818 23.827", "Si 1.904 5.818 23.827", "Si 5.989 1.997 23.708", "Se 3.848 1.815 25.158", "Si -0.002 5.749 25.205", "Si 3.847 5.796 25.151", "Si -0.002 1.952 25.253", "Ga -0.002 -0.021 26.552", "Ga 3.848 3.916 26.573", "Si 3.847 -0.156 26.699", "Si -0.002 3.851 26.574", "P 1.961 -0.064 27.958", "P 5.818 3.794 27.918", "P 5.733 -0.063 27.957", "P 1.878 3.794 27.918", "Ga 1.925 1.873 29.310", "Ga 5.772 5.710 29.318", "Ga 1.922 5.709 29.319", "Ga 5.770 1.873 29.310", "P 3.847 1.902 30.667", "P -0.003 5.718 30.679", "P 3.847 5.705 30.668", "P -0.002 1.852 30.663", "Ga -0.002 -0.059 32.044", "Ga 3.847 3.803 32.056", "Ga 3.848 -0.047 32.015", "Ga -0.002 3.786 32.031", "P 1.929 -0.047 33.390", "P 5.778 3.799 33.400", "P 5.766 -0.047 33.390", "P 1.917 3.799 33.400", "Ga 1.924 1.875 34.762", "Ga 5.773 5.729 34.758", "Ga 1.922 5.729 34.758", "Ga 5.771 1.875 34.762", "P 3.848 1.882 36.121", "P -0.002 5.737 36.117", "P 3.848 5.732 36.117", "P -0.002 1.881 36.119", "Ga -0.002 -0.040 37.485", "Ga 3.848 3.810 37.483", "Ga 3.848 -0.042 37.484", "Ga -0.002 3.810 37.480", "P 1.923 -0.035 38.843", "P 5.773 3.816 38.841", "P 5.773 -0.035 38.843", "P 1.922 3.816 38.841", "Ga 1.923 1.892 40.206", "Ga 5.773 5.741 40.207", "Ga 1.923 5.741 40.207", "Ga 5.773 1.892 40.206", "P 3.848 1.897 41.565", "P -0.002 5.746 41.566", "P 3.848 5.748 41.566", "P -0.002 1.898 41.565", "Ga -0.002 -0.025 42.928", "Ga 3.848 3.824 42.928", "Ga 3.848 -0.025 42.931", "Ga -0.002 3.824 42.932", "P 1.921 -0.020 44.289", "P 5.771 3.830 44.289", "P 5.775 -0.020 44.289", "P 1.925 3.830 44.289", "Ga 1.923 1.907 45.653", "Ga 5.773 5.757 45.653", "Ga 1.923 5.757 45.653", "Ga 5.773 1.907 45.653", "P 3.848 1.905 47.013", "P -0.001 5.755 47.012", "P 3.848 5.770 47.012", "P -0.001 1.920 47.013", "Ga -0.001 -0.011 48.359", "Ga 3.848 3.839 48.358", "Ga 3.848 -0.011 48.394", "Ga -0.001 3.839 48.394", "P 1.903 -0.005 49.737", "P 5.753 3.845 49.737", "P 5.794 -0.005 49.737", "P 1.944 3.845 49.737", "Ga 1.924 1.922 51.101", "Ga 5.773 5.771 51.100", "Ga 1.924 5.771 51.100", "Ga 5.774 1.922 51.100", "P 3.849 1.881 52.464", "P -0.001 5.730 52.463", "P 3.849 5.824 52.464", "P -0.001 1.974 52.464", "Ga -0.001 0.004 53.847", "Ga 3.849 3.854 53.848", "Si 3.849 0.004 53.804", "Si -0.001 3.854 53.804"]}, "notes_on_the_results": {"warnings": ["A form of the main sites' sort that r²SCAN puts up to 0.3 eV lower was set aside, in which an atom beside Se bonds to one beside its copy in the next cell. Where such forms were tried in a wider cell of bulk-like Si, they didn't survive."]}, "run_times": ["r²SCAN relaxation in our DFT code, 18 runs (160 to 320 atoms): 74 to 548 s each on 16 vCPUs (AMD EPYC, Intel Xeon).", "search of the dopant's sites with the learned potential PET-MAD (160 atoms): 279 s on 16 vCPUs (AMD EPYC).", "r²SCAN single point in our DFT code, 15 runs (160 atoms): 34 to 642 s each on 16 vCPUs (AMD EPYC, Intel Xeon).", "run in our DFT code that needed a larger machine (160 atoms): 222 s on 16 vCPUs (AMD EPYC).", "HSE06 single point in our DFT code (160 atoms): 172 s on 60 vCPUs (Intel Xeon).", "HSE06 single point in our DFT code, 2 runs (160 atoms): 219 to 240 s each on 32 vCPUs (AMD EPYC).", "HSE06 single point in our DFT code, 3 runs (160 atoms): 110 to 178 s each on 16 vCPUs (AMD EPYC).", "r²SCAN single point in our DFT code (320 atoms): 264 s on 60 vCPUs (Intel Xeon).", "r²SCAN single point in our DFT code, 2 runs (320 atoms): 509 to 570 s each on 32 vCPUs (AMD EPYC).", "r²SCAN band edges of a bulk crystal in our DFT code, 4 runs (2 atoms): 4 to 9 s each on 16 vCPUs (AMD EPYC).", "HSE06 band edges of a bulk crystal in our DFT code, 2 runs (2 atoms): 6 to 13 s each on 16 vCPUs (AMD EPYC)."]}